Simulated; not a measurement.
{"formula": "FeInO3", "space_group": "P6_3/mmc", "property": "relaxed structure and formation energy", "method": {"name": "r²SCAN+U (U = 2.5 eV on Fe)", "program": "dft", "known_error": "On oxides and halides with a U in our tests, it missed measured formation enthalpies by 0.03 eV per atom and volumes by 1% on average. Its competing phases and elements may have used any of our builds. Put on one zero, their energies agreed within 0.13 meV per atom in nine of ten, but about one magnetic run in fifty ended in another state."}, "notes": ["A learned potential took the relaxation's first steps, and DFT finished it. No distortion of lower symmetry was looked for, except any that an order of spins or orbitals brings, so the crystal may be unstable against one.", "The hull is built from a list of measured and predicted phases of these elements, in the same method. Most of those were relaxed by a learned potential and then loosely by DFT, which in a few left the potential's cell as it was.", "The energies of the metals with a U, and of O₂, F₂ and Cl₂, each have a shift that is fitted to measured formation enthalpies.", "A label such as O1 counts that element's sites, in the structure's order.", "The formation energy is relative to Fe's fitted energy, tetragonal In and O₂'s fitted energy.", "Its gap is called direct or indirect in the zone of the magnetic cell, which is 4 times as large as the crystal's primitive cell and folds its bands.", "In our tests on oxides, the gap in r²SCAN with a U missed measured ones by 0.5 eV on average, and was about as often too wide as too narrow.", "r²SCAN+U can choose the wrong magnetic order, or give one to a crystal that really has none."], "caution": "Some of these results are doubtful; see the notes after them.", "values": {"formation_energy_eV_per_atom": -1.81, "energy_above_hull_meV_per_atom": 11, "band_gap_eV": 2.03, "gap_is_direct": false, "least_direct_gap_eV": 2.06, "density_g_per_cm3": 6.14, "volume_Å3_per_atom": 11.82, "magnetic_order": "antiferromagnetic", "kind_of_order_is_decided_in_this_method": true, "net_moment_μB_per_formula_unit": 0.0, "dimensions_of_bonding": 3, "is_polar": false, "nearest_neighbours_Å": {"Fe–O": 1.93, "In–O": 2.19}, "neighbours": {"Fe": "5 O (3 at 1.93 and 2 at 2.01 Å) [FeO₅ trigonal bipyramid]", "In": "6 O at 2.19 Å [InO₆ octahedron, angles 81 to 99°]", "O1": "3 Fe at 1.93 Å", "O2": "1 Fe at 2.01 Å and 3 In at 2.19 Å"}, "shortest_distances_of_other_pairs_Å": {"Fe–Fe": 3.34, "In–In": 3.34, "Fe–In": 3.61}, "lowest_mixture_of_other_formulas": [{"formula": "Fe2O3", "space_group": "R-3c", "share_of_atoms": 0.5, "formation_energy_eV_per_atom": -1.703, "structure_is_from": "the Materials Project"}, {"formula": "In2O3", "space_group": "Ia-3", "share_of_atoms": 0.5, "formation_energy_eV_per_atom": -1.94, "structure_is_from": "the Materials Project"}], "energy_above_that_mixture_meV_per_atom": 11}, "measured": ["Measured at 296 K: a = 3.327 Å and c = 12.175 Å (Giaquinta et al., Acta Crystallographica C, 1994; COD 2009424). The relaxed volume is 1.3% larger. In the measured cell, the relaxed fractional coordinates put every atom within 0.01 Å of its measured place.", "Measured: volume 11.67 Å³/atom (296 K, diffraction)."], "structure": {"cell": {"a": 3.342, "c": 12.221}, "sites": [["Fe", "2c", "1/3", "2/3", 0.25], ["In", "2a", 0, 0, 0], ["O", "2b", 0, 0, 0.25], ["O", "4f", "1/3", "2/3", 0.0856]], "relaxed_in": "r²SCAN+U (U = 2.5 eV on Fe)", "before_relaxation": {"source": "a measured one from the Crystallography Open Database", "space_group": "P6_3/mmc", "cell": {"a": 3.327, "c": 12.175}, "sites": [["Fe", "2c", "1/3", "2/3", 0.25], ["In", "2a", 0, 0, 0], ["O", "2b", 0, 0, 0.25], ["O", "4f", "1/3", "2/3", 0.085]]}}, "notes_on_the_results": {"notes": ["Through its 5 O, Fe shares corners with 6 Fe (Fe–O–Fe 120°) and 6 In. Through its 6 O, In shares edges with 6 In, and corners with 6 Fe.", "Learned potentials relaxed some other structures of this formula and put them higher, and DFT didn't calculate them. The nearest is in space group Pnma, and is estimated to lie about 65 meV per atom higher.", "The relaxed crystal is itself among the listed phases, one from the Materials Project, and the Materials Project or the COD lists a sample in its space group.", "A non-collinear magnetic order, of which none was calculated, is likely to be lower.", "In its magnetic order, a distortion shifts atoms by up to 0.02 Å, which is averaged out in the structure that is given. Before that averaging, Fe has 5 O (1 at 1.90, 2 at 1.94 and 2 at 2.01 Å).", "Occupations of the d shells' natural orbitals, out of 1 for each spin, with U = 2.5 eV on Fe: Fe, majority 1.00 × 2, 0.99 × 3 and minority 0.28, 0.18, 0.17, 0.10 × 2."]}, "run_times": {"relaxation_and_ground_state": ["r²SCAN+U single point, 10 runs (spin-polarised): from 7 s (10 atoms, 98 k-points, light settings) to 14 s (20 atoms, 48 k-points, light settings) on 4 vCPUs (AMD EPYC), summing to 95 s.", "r²SCAN+U single point, 5 runs (spin-polarised): from 8 s (40 atoms, 24 k-points, light settings) to 22 s (40 atoms, 108 k-points) on 16 vCPUs, summing to 65 s.", "r²SCAN+U relaxation (10 atoms, 98 k-points, spin-polarised, 6 steps): 14 s on 4 vCPUs (AMD EPYC).", "r²SCAN+U relaxation, 2 runs (spin-polarised, 6 steps): 9 s (20 atoms, 48 k-points) and 30 s (40 atoms, 24 k-points) on 16 vCPUs (AMD EPYC).", "r²SCAN+U single point (10 atoms, 98 k-points, light settings): 6 s on 4 vCPUs (AMD EPYC).", "r²SCAN+U single point with band energies, 3 runs (40 atoms, 108 k-points, spin-polarised): from 27 s (bands at 6 k-points) to 90 s (bands at 59 k-points) on 16 vCPUs, summing to 2.5 min.", "Together these used 76 vCPU-minutes."]}}